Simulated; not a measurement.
{"formula": "W10O29", "space_group": "C2/m", "property": "relaxed structure and ground state", "method": {"name": "PBE+U (U = 6.2 eV on W)", "program": "dft", "in_general": "The crystal is relaxed with density functional theory in a plane-wave PAW code, using PBE+U, with spin. That is PBE, a GGA functional, with Dudarev's U of 2.4 eV on V, 2.8 eV on Cr, 3.9 eV on Mn, 3.5 eV on Fe, 3.32 eV on Co, 6.2 eV on Ni, 4.38 eV on Mo and 6.2 eV on W. DFT starts from a learned potential's guess (PET-MAD or PET-OMat) where that lies near the starting structure, and from the starting structure too where the guess goes far. A few collinear magnetic orders are tried wherever a moment survives, and the relaxation keeps the starting symmetry unless such an order, or an order of the orbitals, lowers it. All this is at 0 K, for perfectly ordered crystals, without zero-point energy, spin–orbit coupling or long-range dispersion forces. Each U acts on the metal's d orbitals, made orthogonal to its neighbours' orbitals. The values are those that Wang et al. use (2021, Sci. Rep. 11, 15496), but we refitted V's, Cr's and Fe's to measured enthalpies, since theirs act on other orbitals and are too strong on these. With a U the d electrons can settle in several states. So where a magnetic ion's electrons have a choice of orbitals, or a magnet has little or no gap, the DFT code searches for the lowest state within the cell. Where its orbitals have less symmetry than the crystal, the atoms are free to follow.", "caveats": ["The reference energies of O₂, F₂, Cl₂ and each metal with a U, and most values of U, were fitted to measured formation enthalpies, which may have included this crystal's."]}, "caution": "Some of these results are doubtful; see the notes after them.", "structure": {"cell": {"a": 24.547, "b": 7.627, "c": 23.868, "beta": 94.82}, "sites": [["W", "4i", 0.0054, 0, 0.8224], ["W", "4i", 0.0581, 0, 0.3315], ["W", "4i", 0.0721, 0, 0.9733], ["W", "4i", 0.0875, 0, 0.6177], ["W", "4i", 0.1183, 0, 0.4873], ["W", "4i", 0.1389, 0, 0.124], ["W", "4i", 0.1506, 0, 0.7713], ["W", "4i", 0.2022, 0, 0.2774], ["W", "4i", 0.2159, 0, 0.9233], ["W", "4i", 0.2374, 0, 0.5683], ["W", "4i", 0.2633, 0, 0.4321], ["W", "4i", 0.2842, 0, 0.073], ["W", "4i", 0.2977, 0, 0.7232], ["W", "4i", 0.3484, 0, 0.2275], ["W", "4i", 0.3615, 0, 0.8761], ["W", "4i", 0.3813, 0, 0.5135], ["W", "4i", 0.4128, 0, 0.3815], ["W", "4i", 0.4296, 0, 0.0259], ["W", "4i", 0.4418, 0, 0.6692], ["W", "4i", 0.4942, 0, 0.1771], ["O", "2a", 0, 0, 0], ["O", "2b", 0, 0.5, 0], ["O", "4i", 0.0176, 0, 0.6363], ["O", "4i", 0.0245, 0, 0.2613], ["O", "4i", 0.039, 0, 0.8929], ["O", "4i", 0.0617, 0, 0.5319], ["O", "4i", 0.064, 0, 0.1579], ["O", "4i", 0.0801, 0, 0.7885], ["O", "4i", 0.0874, 0, 0.416], ["O", "4i", 0.1045, 0, 0.054], ["O", "4i", 0.1256, 0, 0.6861], ["O", "4i", 0.1279, 0, 0.3126], ["O", "4i", 0.1425, 0, 0.9493], ["O", "4i", 0.1569, 0, 0.5729], ["O", "4i", 0.1675, 0, 0.2079], ["O", "4i", 0.1824, 0, 0.8424], ["O", "4i", 0.201, 0, 0.4816], ["O", "4i", 0.2089, 0, 0.1053], ["O", "4i", 0.2282, 0, 0.742], ["O", "4i", 0.2317, 0, 0.3617], ["O", "4i", 0.2495, 0, 0.0018], ["O", "4i", 0.2683, 0, 0.6385], ["O", "4i", 0.2717, 0, 0.2586], ["O", "4i", 0.2921, 0, 0.8958], ["O", "4i", 0.3008, 0, 0.519], ["O", "4i", 0.3152, 0, 0.1569], ["O", "4i", 0.3325, 0, 0.7927], ["O", "4i", 0.3412, 0, 0.4258], ["O", "4i", 0.3537, 0, 0.0525], ["O", "4i", 0.3721, 0, 0.688], ["O", "4i", 0.3746, 0, 0.3133], ["O", "4i", 0.3953, 0, 0.9472], ["O", "4i", 0.4129, 0, 0.5842], ["O", "4i", 0.4186, 0, 0.2101], ["O", "4i", 0.4368, 0, 0.4672], ["O", "4i", 0.4368, 0, 0.8441], ["O", "4i", 0.46, 0, 0.1066], ["O", "4i", 0.4754, 0, 0.7393], ["O", "4i", 0.4824, 0, 0.3628], ["O", "8j", 0.009, 0.2508, 0.8147], ["O", "8j", 0.0551, 0.2503, 0.3394], ["O", "8j", 0.0723, 0.2573, 0.973], ["O", "8j", 0.0896, 0.2504, 0.6117], ["O", "8j", 0.1245, 0.2496, 0.488], ["O", "8j", 0.1354, 0.2504, 0.1316], ["O", "8j", 0.1548, 0.2501, 0.7639], ["O", "8j", 0.1989, 0.2504, 0.2853], ["O", "8j", 0.2188, 0.2493, 0.9208], ["O", "8j", 0.236, 0.2561, 0.5632]], "relaxed_in": "PBE+U (U = 6.2 eV on W)", "starting_structure": "a measured one from the Crystallography Open Database", "before_relaxation": {"space_group": "P2/m", "cell": {"a": 12.1, "b": 3.78, "c": 23.4, "beta": 95}, "sites": [["W", "2m", 0.019, 0, 0.822], ["W", "2m", 0.11, 0, 0.331], ["W", "2m", 0.147, 0, 0.974], ["W", "2m", 0.178, 0, 0.618], ["W", "2m", 0.24, 0, 0.483], ["W", "2m", 0.273, 0, 0.128], ["W", "2m", 0.308, 0, 0.771], ["W", "2m", 0.403, 0, 0.28], ["W", "2m", 0.437, 0, 0.923], ["W", "2m", 0.47, 0, 0.568], ["O", "1a", 0, 0, 0], ["O", "1d", 0.5, 0, 0], ["O", "2m", 0.034, 0, 0.643], ["O", "2m", 0.046, 0, 0.255], ["O", "2m", 0.083, 0, 0.898], ["O", "2m", 0.105, 0, 0.525], ["O", "2m", 0.127, 0, 0.153], ["O", "2m", 0.163, 0, 0.796], ["O", "2m", 0.175, 0, 0.407], ["O", "2m", 0.21, 0, 0.051], ["O", "2m", 0.243, 0, 0.694], ["O", "2m", 0.257, 0, 0.306], ["O", "2m", 0.292, 0, 0.948], ["O", "2m", 0.313, 0, 0.578], ["O", "2m", 0.338, 0, 0.204], ["O", "2m", 0.372, 0, 0.847], ["O", "2m", 0.4, 0, 0.474], ["O", "2m", 0.418, 0, 0.103], ["O", "2m", 0.452, 0, 0.745], ["O", "2m", 0.467, 0, 0.356], ["O", "2n", 0.019, 0.5, 0.822], ["O", "2n", 0.11, 0.5, 0.331], ["O", "2n", 0.147, 0.5, 0.974], ["O", "2n", 0.178, 0.5, 0.618], ["O", "2n", 0.24, 0.5, 0.483], ["O", "2n", 0.273, 0.5, 0.128], ["O", "2n", 0.308, 0.5, 0.771], ["O", "2n", 0.403, 0.5, 0.28], ["O", "2n", 0.437, 0.5, 0.923], ["O", "2n", 0.47, 0.5, 0.568]]}}, "values": {"volume_Å3_per_atom": 14.27, "density_g_per_cm3": 6.87, "formation_energy_eV_per_atom": -2.213, "band_gap_eV": 0.0, "magnetic_order": "ferromagnetic", "net_spin_moment_μB_per_formula_unit": 1.5, "largest_atomic_spin_moment_μB": 0.51}, "measured": ["The calculation began from the structure of COD 1538317 (Arkiv foer Kemi 1, 513, 1949)."], "notes_on_the_results": {"notes": ["Relaxed W₁₀O₂₉: space group C2/m, 156 atoms in the primitive cell, 14.27 Å³ per atom, 6.87 g/cm³", "The crystal began in space group P2/m with 78 atoms in the primitive cell, and lost some of that symmetry.", "Neighbours: W1, W2, W4, W5, W6, W7, W8, W11, W12, W13, W14, W15, W17, W18, W19 and W20 have 6 O at 1.79 to 2.20 Å [WO₆ octahedron, uneven bonds, angles 72 to 106°]. W3, W9 and W10 have 6 O at 1.78 to 2.18 Å [WO₆ octahedron, uneven bonds, angles 74 to 107°]. W16 has 6 O (5 at 1.80 to 1.99 and 1 at 2.24 Å) [WO₆ octahedron, uneven bonds, angles 73 to 107°]. O1, O2, O5, O10, O13, O21, O29, O32, O37, O40, O41, O42, O43, O44, O45, O46, O47, O48 and O49 have 2 W at 1.81 to 2.02 Å (167 to 180° apart). O3, O4, O7, O8, O9, O11, O12, O15, O16, O18, O19, O20, O22, O23, O24, O26, O27, O30, O31, O33, O34, O36, O38 and O39 have 2 W (1 at 1.78 to 1.81 and 1 at 2.03 to 2.09 Å) (166 to 178° apart). O6 and O35 have 2 W (1 at 1.82 and 1 at 2.08 to 2.09 Å) (113 to 116° apart). O14, O17 and O25 have 3 W at 1.99 to 2.20 Å. O28 has 3 W (1 at 1.93, 1 at 2.13 and 1 at 2.24 Å). The shortest W–W distance is 3.26 Å.", "DFT ends in this structure both from the starting structure and from a learned potential's guess.", "Formation energy: −2.213 eV per atom, from W's fitted energy and O₂'s fitted energy.", "Magnetism: undecided, since the lowest states are too close to rank with confidence. The results here are for one of them, which is ferromagnetic, with a net moment of 1.50 μB per formula unit (μ₀M = 0.031 T). The pairs that O bridges at over 140° are W–O–W at 3.82 Å (172 to 179°) and 3.86 Å (180°). The moments within atomic spheres, whose radii are about 0.4 of each atom's shortest bond and so grow with it, are W1 0.06, W18 −0.13, W3 0.45, W15 0.04, W6 0.07, W7 0.05, W12 0.15, W9 0.51, W11 0.08, W10 0.34, O2 0.13, O1 −0.08, O21 −0.10, O5 −0.06, O10 −0.06, O13 −0.11, O16 −0.05, O24 −0.04, O22 −0.04, O42 −0.03, O48 −0.09, O49 −0.04 μB.", "This is the lowest state found from 21 collinear starts. On the structure relaxed from parallel spins, rougher runs with fewer k-points give the states these energies in meV per magnetic atom, by the share of W–W pairs that are opposed: parallel, 0; none at 3.36 Å, none at 3.81 Å and half at 8.60 Å, +0.2; parallel with another filling of the orbitals, +26; none at 3.36 Å, 1/7 at 3.81 Å and none at 8.60 Å, +35; all at 3.81 Å (0.3 μB on only 1/3 of the W), +195. The list leaves out further states, from +35 up. The atoms that count as magnetic here are 15% of the W.", "Occupations of the d shells' natural orbitals, out of 1 for each spin, with U = 6.2 eV on W: W20, majority 0.39, 0.37 × 2, 0.33, 0.31 and minority 0.37 × 2, 0.36, 0.33, 0.31; W1, majority 0.40, 0.38, 0.37, 0.35, 0.33 and minority 0.37 × 2, 0.32 × 2, 0.30; W19, 0.38, 0.37, 0.35, 0.34, 0.33 in both spins; W2, 0.38, 0.37, 0.34 × 2, 0.32 in both spins. Other sites are left out.", "These electrons may settle in several states, and this is the lowest that a search found in this cell. Their orbitals have less symmetry than the starting structure, and the atoms were free to follow.", "Band gap (PBE+U): none, so it is a metal. The density of states at the Fermi level, averaged over about 0.1 eV, is under 0.02 per eV per atom. It is a half-metal: the minority spin has a gap of 1.13 eV, with the Fermi level 0.99 eV above the gap's lower edge."]}, "run_times": {"this_calculation": ["The learned potential PET-MAD, first guess at the structure, which DFT may not use (78 atoms): 38 s on 4 vCPUs (AMD EPYC).", "PBE+U single point, 31 runs: from 13 s (78 atoms, 16 k-points, light settings) to 12 min (156 atoms, 80 k-points, spin-polarised) on 16 vCPUs, summing to 67 min.", "PBE+U single point, 2 runs (spin-polarised): 7.5 min (156 atoms, 80 k-points) and 8.9 min (78 atoms, 160 k-points) on 32 vCPUs (AMD EPYC).", "PBE+U search for the lowest filling of the orbitals, 2 runs (78 atoms, 4 k-points, spin-polarised, light settings): 2.8 to 7.0 min each on 16 vCPUs (AMD EPYC).", "PBE+U relaxation, 8 runs: from 6.9 min (78 atoms, 42 k-points, spin-polarised, 15 steps) to 66 min (156 atoms, 24 k-points, spin-polarised, 23 steps) on 16 vCPUs, summing to 2.9 h.", "PBE+U relaxation, 2 runs (spin-polarised): 15 min (78 atoms, 160 k-points, 7 steps) and 27 min (156 atoms, 80 k-points, 10 steps) on 32 vCPUs (Intel Xeon).", "PBE+U single point, 8 runs (spin-polarised, light settings): from 2.0 min (78 atoms, 16 k-points) to 14 min (156 atoms, 12 k-points) on 16 vCPUs, summing to 39 min.", "PBE+U single point (78 atoms, 16 k-points, spin-polarised, light settings): 5.7 min on 32 vCPUs (AMD EPYC).", "PBE+U relaxation (78 atoms, 42 k-points, spin-polarised, 11 steps): 3.0 h on 16 vCPUs (Intel Xeon).", "PBE+U search for the lowest filling of the orbitals, with its SCF unconverged (156 atoms, 3 k-points, spin-polarised, light settings): 13 min on 16 vCPUs (Intel Xeon).", "PBE+U single point with band energies, 2 runs (156 atoms, 80 k-points, spin-polarised): 12 min (bands at 10 k-points) and 17 min (bands at 34 k-points) on 16 vCPUs (Intel Xeon).", "Together these used 171 vCPU-hours."]}}